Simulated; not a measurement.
{"formula": "Mg2PdIn", "space_group": "P4/mmm", "property": "orbital make-up of the electronic states", "method": {"name": "r²SCAN, with Löwdin's projections of the states", "program": "our DFT code", "known_error": "In our tests on 61 crystals, our DFT code and VASP agreed within 0.05 eV on a centre and 1 point on a share nine times in ten, but another choice of orbitals often changes a share by 10 to 60% of itself, and typically moves a centre by 0.1 eV, or by 0.3 for an early metal's d and 0.7 for a metal's p."}, "notes": ["Our DFT code projects the states on free atoms' orbitals, made orthogonal by Löwdin's method, and our own script averages over energy, so counts and shares are approximate.", "A shell's centre is the mean energy of the middle 80% of its filled states, over all its element's atoms, and its marks are the means around their 10% and 90% points. Its count includes its share of the bonds, so a formally empty shell has one too.", "Energies are from the Fermi level, and states are counted down to −12 eV, or −17 for In 5s and In 5p. A shell may have gaps between its marks, so its centre is a mean and needn't be a level. Weight in a distant band can pull a mark far out, and the centre too.", "Densities of states are of both spins, and are converged to about 5%, except beside narrow peaks and in dips. Those at the Fermi level are averaged over about 0.1 eV, so beside a steep edge they take in its tail.", "These states are calculated without spin–orbit coupling, which would split In 5p."], "caution": "Some of these results are doubtful; see the notes after them.", "structure": {"cell": {"a": 3.169, "c": 7.564}, "sites": [["Mg", "2g", 0, 0, 0.2069], ["Pd", "1c", 0.5, 0.5, 0], ["In", "1d", 0.5, 0.5, 0.5]], "relaxed_in": "r²SCAN", "starting_structure": "a calculated one from the Alexandria database"}, "values": {"filled_shells": {"Pd 4d": {"electrons_per_atom": 9.7, "centre_eV": -3.33, "lower_mark_eV": -4.4, "upper_mark_eV": -2.3}, "In 5s": {"electrons_per_atom": 1.4, "centre_eV": -5.53, "lower_mark_eV": -8.7, "upper_mark_eV": -1.6}, "In 5p": {"electrons_per_atom": 2.8, "centre_eV": -3.02, "lower_mark_eV": -6.9, "upper_mark_eV": -0.6}}, "states_at_the_fermi_level_per_eV_per_atom": 0.25, "mean_states_per_eV_per_atom_in_ranges_from_the_fermi_level": {"−1.5 to 0 eV": 0.31, "−0.3 to 0 eV": 0.27, "0 to 0.3 eV": 0.26, "0 to 1.5 eV": 0.31}, "shares_at_the_fermi_level_percent": {"In 5p": 42, "Pd 4d": 9, "In 5s": 9, "the rest": 40}, "states_at_the_fermi_level_per_eV_per_atom_of_its_element": {"Pd 4d": 0.094, "In 5s": 0.087, "In 5p": 0.41}}, "ground_state": {"method": "r²SCAN", "program": "our DFT code", "energy_above_hull_meV_per_atom": 0, "magnetic_order": "none"}, "notes_on_the_results": {"notes": ["Within 1.5 eV of the Fermi level the density of states, per eV and atom and averaged over about 0.1 eV, is highest (0.37) at the upper end of that range. Within 1.5 eV of the Fermi level it is lowest (0.25) at +0.05 eV.", "The rest of the states lies in shells that aren't named, such as most elements' outer s, or in no orbital, as between the atoms. At the Fermi level it is so large that the named shells are a poor description. Most metals' empty p shells aren't projected on, so their neighbours' counts and shares take in part of that weight."]}, "run_times": {"this_property": ["Our DFT code, r²SCAN single point with density of states (4 atoms, 605 k-points, 3,969-point k-mesh for the density of states): 20 s on 4 vCPUs (AMD EPYC)."]}}